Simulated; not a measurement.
{"formula": "AlN", "space_group": "P6_3mc", "property": "point defect", "of": {"defect": "Cr on Al's site"}, "method": {"name": "r²SCAN supercell at one k-point, searched from several starting structures in PBEsol, corrected for its size, and set against HSE06's band edges, with the energies of the states that are stable or nearly so from a larger supercell of 156 atoms", "program": "VASP 6.6.1, with our DFT code for the band edges and the permittivity, and pydefect 0.10.1 for the correction", "known_error": "Twenty-nine levels of Ti to Cu, nearly all in tetrahedral semiconductors, were 0.2 eV from measured ones on average, but both in gaps of over 3.5 eV were 0.8 too high; formation energies were 0.5 eV off for Schottky and Frenkel pairs, nearly all in halides, and a like calculation of neutral oxygen vacancies was 0.8 eV off; those tests had no larger supercell. This method failed a later check on 3d metals on a host atom's site, though it would have passed without the cases in Ge. It missed 8 of 35 measured levels, and we allowed at most a fifth. With each missed one put at a band edge, it was off by 19% of the gap on average, and a guess of mid-gap by 23%. That leaves out 10 more, which it hadn't been run for. Of the 19 in hosts other than Ge it missed 1, and was off by 10%, against that guess's 24%."}, "notes": ["Charges from +3 to −3 were calculated, in a supercell of 64 atoms whose images lie 9.6 Å apart. There, at one mean-value k-point, away from Γ, VASP relaxed 36 defect structures with PBEsol, and then, with r²SCAN, the best at each charge that the defect held. A relaxation stops, often at its first step in the second functional, once it is predicted to gain under 4 meV more in the first or 8 meV in the second, and that gain is counted. One that runs out of steps may have up to 50 meV left. The size correction (after Kumagai and Oba) uses a static permittivity of 7.7 to 9.1 by axis.", "The remaining notes are on the crystal's structure and ground state.", "The gap in r²SCAN is typically 20 to 30% too narrow, by our tests."], "caution": "Some of these results are doubtful; see the notes after them.", "values": {"host_band_gap_eV": 5.6, "stable_charges": [3, 2, 1, 0, -1, -2], "transition_levels": [{"charges": "+3/+2", "above_valence_band_eV": 0.17, "below_conduction_band_eV": 5.42}, {"charges": "+2/+1", "above_valence_band_eV": 0.64, "below_conduction_band_eV": 4.96}, {"charges": "+1/0", "above_valence_band_eV": 2.9, "below_conduction_band_eV": 2.7}, {"charges": "0/-1", "above_valence_band_eV": 3.94, "below_conduction_band_eV": 1.66}, {"charges": "-1/-2", "above_valence_band_eV": 5.14, "below_conduction_band_eV": 0.46}], "formation_energy_with_fermi_level_at_valence_band_top_eV": {"+3": -1.89, "+2": -1.72, "+1": -1.08, "0": 1.82, "-1": 5.76, "-2": 10.89}, "formation_energy_with_fermi_level_in_mid_gap_eV": 1.72, "growth_for_these_energies": {"favours_the_defect": "most", "chemical_potentials_from_elements_at_0_K_eV": {"Cr": -0.69, "Al": -2.23}, "in_equilibrium_with": ["solid CrN from the Materials Project"]}, "unpaired_electrons": {"+3": 0, "+2": 1, "+1": 2, "0": 3, "-1": 4, "-2": 5}, "capture_of_a_carrier": {"charge_before": 0, "captures": "hole", "zero_phonon_line_eV": 2.9, "relaxation_energy_eV": 0.76, "mean_phonon_energy_meV": 83, "huang_rhys_factor": 9.2, "classical_barrier_to_nonradiative_capture_eV": 1.49, "emission_peak_if_radiative_eV": 2.13, "emission_width_at_300_K_eV": 0.62}}, "structure": {"cell": {"a": 3.107, "c": 4.979}, "sites": [["Al", "2b", "1/3", "2/3", 0], ["N", "2b", "1/3", "2/3", 0.3816]], "relaxed_in": "r²SCAN", "starting_structure": "a measured one from the Crystallography Open Database"}, "ground_state": {"method": "r²SCAN", "program": "our DFT code", "energy_above_hull_meV_per_atom": 0, "magnetic_order": "none"}, "notes_on_the_results": {"notes": ["Aligned by the mean electrostatic potential, HSE06's valence-band top lies 0.67 eV below r²SCAN's, and its conduction-band bottom 0.02 eV above r²SCAN's, whose gap is 4.91 eV with the supercell's settings. Unless it is said below, a deep level stays put while those edges move, so its depth changes by that edge's shift.", "With r²SCAN, VASP also relaxed the states that are stable or nearly so in a larger supercell, of 156 atoms whose images lie 12.3 Å apart, and corrected them likewise. That changed their energies by −0.13 eV at +3, −0.04 eV at +2, 0.00 eV at +1, +0.02 eV at 0, −0.01 eV at −1 and −0.04 eV at −2. The results include those changes, while the structures, the relaxation that follows a capture and any other state's energy are the first cell's. Counting from the valence-band top, the first cell alone gave (+3/+2) at 0.09 eV; (+2/+1) at 0.60 eV; (+1/0) at 2.88 eV; (0/−1) at 3.96 eV; (−1/−2) at 5.17 eV.", "At a charge of +3, it has 4 N at 1.76 Å, where Al had 4 N at 1.89 Å. At a charge of +2, with one unpaired electron and 87% of the atoms' spin on one Cr, it has 4 N at 1.81 Å, where Al had 4 N at 1.89 Å. At a charge of +1, with two unpaired electrons and 94% of the atoms' spin on one Cr, it has 4 N at 1.88 Å, where Al had 4 N at 1.89 Å. At a charge of 0, with three unpaired electrons and 97% of the atoms' spin on one Cr, it has 4 N at 1.97 Å, where Al had 4 N at 1.89 Å. At a charge of −1, with four unpaired electrons and 96% of the atoms' spin on one Cr, it has 4 N at 2.02 to 2.08 Å, where Al had 4 N at 1.89 Å.", "At a charge of 0 the defect can capture a hole from the valence-band top, which frees 2.90 eV. The atoms then move, by 1.0 amu^½ Å in mass-weighted distance, and give 0.76 eV to phonons, so the emission peaks at 2.13 eV. Of that relaxation, 0.24 eV is the correction for the cell's size, mostly for the ions' polarisation beyond it. The motion and its forces are only those within the cell. By the forces that set off that motion, the phonons' mean energy is 83 meV, and so the Huang–Rhys factor is 9.2. That makes the band 0.59 eV wide at half its height in the cold, and 0.62 eV at 300 K. The two states' parabolas cross 1.5 eV up, which is the classical barrier to capture without light. Any error in HSE06's gap passes into these energies. Stiff modes rule the phonons' mean energy, so the Huang–Rhys factor is a lower bound. This isn't the light of a transition within Cr's own d or f shells, which wasn't calculated. In our tests in GaN, this method's emission peaks were 0.15 to 0.9 eV too low.", "At a charge of +1 at least one starting structure didn't settle, or rearranged the whole cell, and is left out. Where Cr has a partly filled d or f shell, its levels are less sure, since r²SCAN misplaces such a shell. That near the valence-band top, and at so high a charge, (+3/+2) may not lie in the gap at all, given the error of the correction for the cell's size.", "With the Fermi level at the valence-band top, the formation energy is 17.94 eV at a charge of −3. By these runs that charge is never stable, and in a larger cell the defect may not keep it.", "N₂ is taken as no richer than at 1000 K and 1 bar, and all else is at 0 K. With the Fermi level less than 1.08 eV above the valence-band top, or less than 0.15 eV below the conduction-band bottom, its energy is below zero, so it would form until it had pushed the Fermi level back.", "The size correction reaches 2.6 eV in the first supercell, so the energy at a charge of +3 is less sure. The level (+3/+2) lies inside r²SCAN's own valence band, and would leave the gap if it moved with that edge to HSE06's. The level (+2/+1) lies inside r²SCAN's own valence band, and would leave the gap if it moved with that edge to HSE06's. Its structure at a charge of −2 isn't described here, and may differ by bonds that are broken or made. Only the nearest neighbours are listed, so longer bonds may be left out. HSE06 often makes so wide a gap too narrow, by a few tenths of an eV or, in the widest, by over 2 eV, so levels may lie further from one edge or both than is given, and one just inside the true gap may be missed. The edges' error also passes into the formation energies of charged states, and of those with a shallow or localised carrier.", "The remaining notes are on the crystal's structure and ground state.", "Only estimates put some other structures of this formula higher, so one may still be lower. They rest partly on a stored DFT result in our DFT code's r²SCAN, and partly on structures that a learned potential relaxed, and DFT didn't."]}, "run_times": {"this_property": ["Our DFT code, r²SCAN single point (4 atoms, 320 k-points): 4 s on 4 vCPUs (AMD EPYC).", "Our DFT code, HSE06 single point (4 atoms, 144 k-points): 3 s on 16 vCPUs (AMD EPYC).", "Our DFT code, r²SCAN single point with band energies (4 atoms, 600 k-points, bands at 4 k-points): 4 s on 4 vCPUs (AMD EPYC).", "Our DFT code, r²SCAN DFPT Γ-point phonons, permittivity and Born charges with their ground state (4 atoms, 320 k-points, 320-point k-mesh for the density and further k-points of its own for the field's response): 8 s on 4 vCPUs (Intel Xeon).", "pydefect, finite-size charge corrections, 44 runs: 2 to 3 s each on 4 vCPUs, summing to 91 s.", "Its runs, timed or not, include those on the perfect crystal, and any on an element, but not those behind its hull of competing phases."]}}